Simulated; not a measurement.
{"formula": "Sr2ZnRuO6", "space_group": "P2_1/c", "property": "Bader charges", "method": {"name": "r²SCAN, with Bader's analysis of the density", "program": "our DFT code", "known_error": "In our tests on over 100 crystals, our DFT code's and VASP's mean charges of an element differed by 0.01 e in the median, and by about 0.3 e at most, in perchlorates, where our DFT code's match a calculation with all the electrons."}, "notes": ["A Bader charge is not an oxidation state: in a salt it's usually smaller, and in an alloy it also counts how the atoms share the space.", "Our own script averages the atoms' charges, and gives any maximum of the density on a bond between two like atoms of a non-metal or metalloid to those atoms.", "Electrons between the atoms, as in an electride, count as an atom's unless the density has a maximum there.", "The remaining notes are on the crystal's structure and ground state.", "Without a U, r²SCAN can turn an insulating oxide or halide with moments into a metal.", "r²SCAN can give a metal moments that are too large, or that the real one lacks, and can choose the wrong order."], "caution": "The crystal's structure or ground state is in some doubt; see the notes after the results.", "structure": {"cell": {"a": 5.594, "b": 5.559, "c": 9.647, "beta": 125.36}, "sites": [["Sr", "4e", 0.2519, 0.0161, 0.7496], ["Zn", "2a", 0, 0, 0], ["Ru", "2d", 0.5, 0, 0.5], ["O", "4e", 0.2103, 0.004, 0.2592], ["O", "4e", 0.2643, 0.72, 0.0257], ["O", "4e", 0.3073, 0.2369, 0.0252]], "relaxed_in": "r²SCAN", "starting_structure": "a calculated one from the Open Quantum Materials Database"}, "values": {"mean_charges_e": {"Sr": 1.64, "Zn": 1.42, "Ru": 2.22, "O": -1.15}, "mean_basin_volumes_Å3": {"Sr": 15.6, "Zn": 8.1, "Ru": 9.1, "O": 12.3}}, "ground_state": {"method": "r²SCAN", "program": "our DFT code", "energy_above_hull_meV_per_atom": 10, "magnetic_order": "ferromagnetic"}, "notes_on_the_results": {"notes": ["The remaining notes are on the crystal's structure and ground state.", "The ground state leaves out spin–orbit coupling, which is strong on Ru, and can change or remove the moments, and with them the order and any gap."]}, "run_times": {"this_property": ["Our DFT code, r²SCAN single point with Bader charges (20 atoms, 480 k-points, spin-polarised): 84 s on 16 vCPUs (AMD EPYC)."]}}